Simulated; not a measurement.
{"formula": "Sc2PtSi3", "space_group": "Fmmm", "property": "relaxed structure and formation energy", "method": {"name": "r²SCAN", "program": "dft", "known_error": "On alloys and other crystals with few anions or none in our tests, it missed measured formation enthalpies by 0.05 eV per atom and volumes by 1.5% on average. Its competing phases and elements may have used one too. Put on one zero, their energies agreed within 0.13 meV per atom in nine of ten, but about one magnetic run in fifty ended in another state."}, "notes": ["A learned potential took the relaxation's first steps, and DFT finished it. No distortion of lower symmetry was looked for, except any that an order of spins or orbitals brings, so the crystal may be unstable against one.", "The values with spin–orbit coupling rest on a further run, with no atom moved. All the others leave it out.", "The hull is built from a list of measured and predicted phases of these elements, in the same method. Most of those were relaxed by a learned potential and then loosely by DFT, which in a few left the potential's cell as it was.", "In our tests the cohesive energies of 22 transition metals missed by 0.4 eV per atom on average, and a compound carries its elements' errors in proportion.", "The states at the Fermi level are averaged over about 0.1 eV.", "A label such as Sc1 counts that element's sites, in the structure's order.", "The formation energy is relative to hcp Sc (ferromagnetic in r²SCAN, unlike the real metal; the moments lower that metal by about 40 meV per Sc atom), fcc Pt and diamond Si.", "Our list of phases has no other structure of this formula, so none was compared."], "structure": {"cell": {"a": 7.606, "b": 7.941, "c": 13.798}, "sites": [["Sc", "8f", 0.25, 0.25, 0.25], ["Sc", "8g", 0.2455, 0, 0], ["Pt", "8i", 0, 0, 0.3321], ["Si", "8i", 0, 0, 0.1648], ["Si", "16m", 0, 0.2498, 0.0827]], "relaxed_in": "r²SCAN", "before_relaxation": {"source": "a calculated one from the Alexandria database", "space_group": "Fmmm", "cell": {"a": 7.545, "b": 7.983, "c": 13.893}, "sites": [["Sc", "8f", 0.25, 0.25, 0.25], ["Sc", "8g", 0.2453, 0, 0], ["Pt", "8i", 0, 0, 0.3323], ["Si", "8i", 0, 0, 0.1649], ["Si", "16m", 0, 0.2492, 0.0826]]}}, "values": {"formation_energy_eV_per_atom": -0.92, "energy_above_hull_meV_per_atom": 21, "cohesive_energy_eV_per_atom": 5.54, "band_gap_eV": 0.0, "states_at_fermi_level_per_eV_per_atom": 0.47, "unenhanced_sommerfeld_coefficient_mJ_per_K2_per_mol_of_atoms": 1.1, "density_g_per_cm3": 5.89, "volume_Å3_per_atom": 17.36, "magnetic_order": "none", "formation_energy_with_spin_orbit_eV_per_atom": -0.916, "band_gap_with_spin_orbit_eV": 0.0, "states_at_fermi_level_with_spin_orbit_per_eV_per_atom": 0.47, "dimensions_of_bonding": 3, "is_polar": false, "nearest_neighbours_Å": {"Si–Si": 2.28, "Pt–Si": 2.31, "Sc–Si": 2.94, "Sc–Pt": 2.97}, "neighbours": {"Sc1": "4 Pt at 2.97 Å and 8 Si at 2.99 Å", "Sc2": "10 Si (2 at 2.94, 4 at 2.95 and 4 at 3.00 Å) and 2 Pt at 3.02 Å", "Pt": "3 Si at 2.31 Å and 6 Sc (4 at 2.97 and 2 at 3.02 Å)", "Si1": "2 Si at 2.28 Å, 1 Pt at 2.31 Å and 6 Sc (2 at 2.94 and 4 at 2.99 Å)", "Si2": "2 Si at 2.28 Å, 1 Pt at 2.31 Å and 6 Sc (2 at 2.95, 2 at 2.99 and 2 at 3.00 Å)"}, "shortest_distances_of_other_pairs_Å": {"Sc–Sc": 3.73}, "lowest_mixture_of_other_formulas": [{"formula": "Sc3PtSi3", "space_group": "Pnma", "share_of_atoms": 0.5, "formation_energy_eV_per_atom": -1.056, "structure_is_from": "the Materials Project"}, {"formula": "Sc5Pt4Si6", "space_group": "Immm", "share_of_atoms": 0.357, "formation_energy_eV_per_atom": -1.156, "structure_is_by_analogy": true}, {"formula": "Si", "share_of_atoms": 0.143}], "energy_above_that_mixture_meV_per_atom": 21}, "notes_on_the_results": {"notes": ["The relaxed crystal is itself among the listed phases, one from Alexandria.", "No lower state came from starting with parallel or opposed spins."]}, "run_times": {"relaxation_and_ground_state": ["The learned potential PET-MAD, first guess at the structure, which DFT may not use (12 atoms): 11 s on 4 vCPUs (AMD EPYC).", "r²SCAN single point, 8 runs (12 atoms): from 9 s (189 k-points, light settings) to 22 s (189 k-points, spin-polarised, light settings) on 4 vCPUs (AMD EPYC), summing to 1.9 min.", "r²SCAN single point, 5 runs: from 10 s (12 atoms, 512 k-points) to 28 s (24 atoms, 96 k-points, spin-polarised, light settings) on 16 vCPUs (AMD EPYC), summing to 88 s.", "r²SCAN relaxation (12 atoms, 192 k-points, 5 steps): 12 s on 16 vCPUs (AMD EPYC).", "r²SCAN single point with band energies (12 atoms, 200 k-points, bands at 193 k-points): 11 s on 16 vCPUs (AMD EPYC).", "r²SCAN single point with density of states (12 atoms, 128 k-points, 1,024-point k-mesh for the density of states): 9 s on 16 vCPUs (AMD EPYC).", "r²SCAN+SOC single point with density of states (12 atoms, 128 k-points, 1,024-point k-mesh for the density of states): 40 s on 16 vCPUs (AMD EPYC).", "Together these used 51 vCPU-minutes."]}}